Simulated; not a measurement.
{"formula": "CaLa2Fe3O9", "space_group": "Pnma", "property": "band gap", "method": {"name": "HSE06, without phonons or spin–orbit coupling", "program": "dft", "known_error": "In our tests on 44 magnetic insulators of 3d metals, HSE06 missed the measured gap, mostly an edge of absorption, by 0.7 eV on average, and was usually too wide."}, "notes": ["HSE06 can hold up moments and open a false gap in a compound that is really a metal, as many with one d electron or a mixed valence are.", "Coordinates of k are in the reciprocal axes of the conventional cell.", "The remaining notes are on the crystal's structure and ground state.", "r²SCAN+U can choose the wrong magnetic order, or give one to a crystal that really has none."], "caution": "The crystal's structure or ground state is in some doubt; see the notes after the results.", "values": {"band_gap_eV": 0.8, "gap_type": "indirect", "valence_top_at": "zone-boundary point k = (0, 0.5, 0.5)", "conduction_bottom_at": "zone-boundary point k = (0, 0.5, 0)", "least_direct_gap_eV": 0.87, "least_direct_gap_at": "zone-boundary point k = (0, 0.5, 0)", "sizes_of_the_largest_moments_within_atomic_spheres_μB": {"Fe": 3.96}}, "structure": {"cell": {"a": 16.58, "b": 7.74, "c": 5.49}, "sites": [["Ca", "4c", 0.153, 0.25, 0.0056], ["La", "4c", 0.3224, 0.25, 0.49], ["La", "4c", 0.4927, 0.25, 0.0045], ["Fe", "4a", 0, 0, 0], ["Fe", "8d", 0.1692, 0.0018, 0.4949], ["O", "4c", 0.0025, 0.25, 0.9386], ["O", "4c", 0.1695, 0.25, 0.5774], ["O", "4c", 0.3432, 0.25, 0.9262], ["O", "8d", 0.0707, 0.0334, 0.2738], ["O", "8d", 0.0909, 0.5355, 0.7794], ["O", "8d", 0.2371, 0.0435, 0.206]], "relaxed_in": "r²SCAN+U (U = 2.5 eV on Fe)", "starting_structure": "a calculated one from the Materials Project"}, "ground_state": {"method": "r²SCAN+U", "program": "dft", "energy_above_hull_meV_per_atom": 3, "band_gap_eV": 0.18, "magnetic_order": "antiferromagnetic"}, "notes_on_the_results": {"notes": ["The remaining notes are on the crystal's structure and ground state.", "In its magnetic order, a distortion shifts atoms by up to 0.06 Å, which is averaged out in the structure that is given."]}, "run_times": {"this_property": ["HSE06 single point with band energies, 3 runs (60 atoms, 8 k-points, bands at 5 k-points, spin-polarised): 2.6 to 5.0 min each on 32 vCPUs (Intel Xeon), summing to 10 min.", "PBEsol+U single point, 6 runs (60 atoms, 6 k-points, spin-polarised): 8 to 55 s each on 16 vCPUs, summing to 2.2 min.", "PBEsol+U search for the lowest filling of the orbitals (60 atoms, 6 k-points, spin-polarised, light settings): 86 s on 16 vCPUs (Intel Xeon).", "Together these used 6.5 vCPU-hours."]}}